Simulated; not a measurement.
{"material": "Ca(001) on TiAl-ended Ti₃AlC(001) (antiperovskite structure)", "family": "metal films on conducting carbides and nitrides", "design": {"metal": "Ca(001)", "substrate": "Ti3AlC(001):TiAl"}, "interface": "Ca(001) on TiAl-ended Ti₃AlC(001) (antiperovskite structure)", "metal_structure": "fcc", "model": "A clean film on a clean face, at 0 K. It is strained to a common cell with at least six of its atoms to a layer, and never to a smaller one or a multiple of that, even where the two lattices match, so it usually meets the face at many different sites. The work of adhesion is the work to part them, or twice the metal's surface energy if that is less. The contact angle follows from it by the Young–Dupré equation.", "method": "r²SCAN+rVV10 with PAW at 450 eV, in the DFT code. The learned potential PET-MAD searched for the face's reconstruction and the film's placing, and DFT relaxed the lowest that it found, with the ceramic's lower half held and the film's outer layers rigid. There is no dipole correction. Each material's crystal and surface energy, and an insulator's band edges, were calculated once beforehand, and aren't among this design's timed runs.", "check_against_measurements": {"summary": "The work of adhesion was compared with published wetting, mostly read at second hand (Samsonov 1980, Xiao 1996, Nicholas 1998, Frage 2002, and others). Nearly all is of liquid drops, whose works were divided by 0.78, the median ratio of the liquids' measured tensions to the calculated surface energies. Only six pairs on these crystals were scored, too few for a verdict. Changes between Ag, Cu, Co and Ni on TiN were 0.89 J/m² off, against 1.68 for predicting none. The one change of substrate was 2.7 J/m² off, against a single doubtful angle for Co on ZrN, so the least change is supported only for a change of metal. On TiN and TiC, Ag, Cu, Co and Sn came out 0.5 to 1.2 J/m² too high. Pairs that reacted in the laboratory or were disputed were left out, though some are allowed here, such as Co on TiC. The angle was not scored, and the height is unchecked. Those six are all on the rock salt structure. Two that were found later, Cu on Mo₂C and Ag on Ti₂SnC, were missed by 0.1 and 0.2 J/m². The second was calculated to wet fully, so its value is just twice silver's surface energy. The other structures are unchecked, as are films of Sb, Bi and compounds.", "properties": {"work of adhesion": {"bar": "missed, with an error in a change of 1.30 J/m² where at most 0.45 was allowed, on 4 independent changes where 8 were needed", "least_change_taken_as_resolved": "1.5 J/m²"}}}, "warnings": ["This face's ending names its highest atoms, or an ionic crystal's highest cation, which needn't make up its whole outer plane."], "work_of_adhesion_J_per_m2": 1.1, "work_to_part_J_per_m2": 1.4, "work_to_part_before_sides_relax_J_per_m2": 1.5, "work_to_part_by_PET_MAD_J_per_m2": 1.27, "given_back_as_sides_relax_J_per_m2": {"film": 0.04, "ceramic": 0.06}, "contact_angle_degrees": 0, "metal_surface_energy_J_per_m2": 0.55, "ceramic_surface_energy_mean_of_both_faces_J_per_m2": 2.25, "first_layer_above_highest_ceramic_atom_angstrom": 2.64, "first_layer_to_nearest_ceramic_atom": {"Ca–Ti": {"least_angstrom": 3.11, "mean_angstrom": 3.34, "film_atoms": 9, "film_atoms_near_the_least": 8, "near_means_within_angstrom": 0.35}, "Ca–Al": {"least_angstrom": 3.02, "mean_angstrom": 3.26, "film_atoms": 9, "film_atoms_near_the_least": 8, "near_means_within_angstrom": 0.35}, "Ca–C": {"least_angstrom": 4.99, "mean_angstrom": 5.14, "film_atoms": 9, "film_atoms_near_the_least": 8, "near_means_within_angstrom": 0.35}}, "in_the_top_angstrom_of_a_cell_of_the_bare_face": "1 Ti and 1 Al", "area_angstrom2": 138.5, "film_principal_strains": [-0.0002, -0.0002], "angle_as_laid_between_film_shortest_in_plane_bond_and_face_shortest_repeat_degrees": 45.0, "k_mesh": [2, 2, 1], "crystals": ["Ti₃AlC is indexed in Pm-3m, with a = 4.160 Å, as DFT relaxed it. It started from the Materials Project's entry mp-3271, which PET-MAD relaxed first."], "structure_relaxed_by_PET_MAD": {"cell_angstrom": [[8.321, 8.321, 0.0], [-8.321, 8.321, 0.0], [0.0, 0.0, 28.659]], "elements": ["Ti", "Ti", "Ti", "Ti", "Ti", "Ti", "Ti", "Ti", "Al", "Al", "Al", "Al", "Al", "Al", "Al", "Al", "Ti", "Ti", "Ti", "Ti", "Ti", "Ti", "Ti", "Ti", "Ti", "Ti", "Ti", "Ti", "Ti", "Ti", "Ti", "Ti", "C", "C", "C", "C", "C", "C", "C", "C", "Ti", "Ti", "Ti", "Ti", "Ti", "Ti", "Ti", "Ti", "Al", "Al", "Al", "Al", "Al", "Al", "Al", "Al", "Ti", "Ti", "Ti", "Ti", "Ti", "Ti", "Ti", "Ti", "Ti", "Ti", "Ti", "Ti", "Ti", "Ti", "Ti", "Ti", "C", "C", "C", "C", "C", "C", "C", "C", "Ca", "Ca", "Ca", "Ca", "Ca", "Ca", "Ca", "Ca", "Ca", "Ca", "Ca", "Ca", "Ca", "Ca", "Ca", "Ca", "Ca", "Ca", "Ca", "Ca", "Ca", "Ca", "Ca", "Ca", "Ca", "Ca", "Ca", "Ca", "Ca", "Ca", "Ca", "Ca", "Ca", "Ca", "Ca", "Ca"], "positions_angstrom": [[6.166, 10.486, 11.813], [-2.157, 6.168, 11.802], [2.166, 14.49, 11.814], [2.036, 2.041, 11.9], [2.011, 6.266, 11.913], [2.159, 10.482, 11.825], [-2.057, 10.334, 11.912], [6.287, 6.289, 11.929], [4.166, 12.486, 11.575], [-4.16, 8.252, 11.837], [8.321, 8.326, 11.869], [-0.071, 4.163, 11.833], [-0.02, 8.304, 11.868], [0.069, 12.486, 11.887], [4.149, 4.153, 12.06], [4.164, 8.388, 11.882], [-2.054, 4.157, 9.75], [-2.072, 8.325, 9.819], [-6.248, 8.323, 9.828], [2.089, 4.158, 9.884], [2.077, 8.312, 9.843], [2.049, 12.477, 9.762], [-2.081, 12.479, 9.903], [6.245, 8.312, 9.836], [4.155, 10.365, 9.761], [-4.165, 6.263, 9.747], [-0.01, 14.561, 9.836], [0.001, 2.067, 9.825], [0.002, 6.244, 9.818], [-0.009, 10.392, 9.842], [-4.164, 10.405, 9.882], [4.157, 6.232, 9.901], [-2.081, 2.073, 9.8], [-2.08, 6.242, 9.794], [-6.249, 6.241, 9.801], [2.08, 2.081, 9.841], [2.08, 6.235, 9.846], [2.072, 10.393, 9.806], [-2.087, 10.402, 9.847], [6.233, 6.234, 9.853], [-2.08, 2.08, 7.746], [-2.08, 6.241, 7.746], [-6.241, 6.241, 7.746], [2.08, 2.08, 7.746], [2.08, 6.241, 7.746], [2.08, 10.401, 7.746], [-2.08, 10.401, 7.746], [6.24, 6.241, 7.746], [-4.16, 4.16, 7.746], [-4.16, 8.321, 7.746], [0.0, 0.0, 7.746], [0.0, 4.16, 7.746], [-0.0, 8.321, 7.746], [0.0, 12.481, 7.746], [4.16, 4.16, 7.746], [4.16, 8.321, 7.746], [-2.08, 4.16, 5.813], [-2.08, 8.321, 5.813], [-6.241, 8.321, 5.813], [2.08, 4.16, 5.813], [2.08, 8.321, 5.813], [2.08, 12.481, 5.813], [-2.08, 12.481, 5.813], [6.24, 8.321, 5.813], [4.16, 10.401, 5.815], [-4.16, 6.241, 5.815], [-0.0, 14.561, 5.815], [-0.0, 2.08, 5.815], [-0.0, 6.241, 5.815], [-0.0, 10.401, 5.815], [-4.16, 10.401, 5.815], [4.16, 6.241, 5.815], [-2.08, 2.08, 5.5], [-2.08, 6.241, 5.5], [-6.24, 6.241, 5.5], [2.08, 2.08, 5.5], [2.08, 6.241, 5.5], [2.08, 10.401, 5.5], [-2.08, 10.401, 5.5], [6.241, 6.241, 5.5], [6.958, 15.309, 14.718], [9.644, 12.418, 14.658], [4.058, 17.984, 14.656], [4.027, 12.388, 14.603], [6.884, 9.448, 14.693], [1.093, 15.215, 14.687], [9.491, 17.846, 14.699], [12.382, 15.105, 14.65], [6.75, 20.72, 14.645], [6.793, 17.942, 17.588], [9.588, 15.152, 17.588], [12.341, 12.374, 17.601], [4.021, 15.151, 17.532], [6.797, 12.377, 17.531], [9.576, 9.608, 17.575], [1.253, 12.377, 17.546], [4.025, 9.612, 17.544], [6.784, 6.818, 17.59], [6.788, 15.147, 20.385], [9.562, 12.374, 20.385], [4.015, 17.921, 20.385], [4.015, 12.374, 20.385], [6.788, 9.6, 20.385], [1.241, 15.147, 20.385], [9.562, 17.921, 20.385], [12.336, 15.147, 20.385], [6.788, 20.694, 20.385], [6.788, 17.921, 23.159], [9.562, 15.147, 23.159], [12.336, 12.374, 23.159], [4.015, 15.147, 23.159], [6.788, 12.374, 23.159], [9.562, 9.6, 23.159], [1.241, 12.374, 23.159], [4.015, 9.6, 23.159], [6.788, 6.827, 23.159]]}, "structure_relaxed_by_DFT": {"cell_angstrom": [[8.321, 8.321, 0.0], [-8.321, 8.321, 0.0], [0.0, 0.0, 28.659]], "elements": ["Ti", "Ti", "Ti", "Ti", "Ti", "Ti", "Ti", "Ti", "Al", "Al", "Al", "Al", "Al", "Al", "Al", "Al", "Ti", "Ti", "Ti", "Ti", "Ti", "Ti", "Ti", "Ti", "Ti", "Ti", "Ti", "Ti", "Ti", "Ti", "Ti", "Ti", "C", "C", "C", "C", "C", "C", "C", "C", "Ti", "Ti", "Ti", "Ti", "Ti", "Ti", "Ti", "Ti", "Al", "Al", "Al", "Al", "Al", "Al", "Al", "Al", "Ti", "Ti", "Ti", "Ti", "Ti", "Ti", "Ti", "Ti", "Ti", "Ti", "Ti", "Ti", "Ti", "Ti", "Ti", "Ti", "C", "C", "C", "C", "C", "C", "C", "C", "Ca", "Ca", "Ca", "Ca", "Ca", "Ca", "Ca", "Ca", "Ca", "Ca", "Ca", "Ca", "Ca", "Ca", "Ca", "Ca", "Ca", "Ca", "Ca", "Ca", "Ca", "Ca", "Ca", "Ca", "Ca", "Ca", "Ca", "Ca", "Ca", "Ca", "Ca", "Ca", "Ca", "Ca", "Ca", "Ca"], "positions_angstrom": [[6.159, 10.516, 11.827], [-2.174, 6.144, 11.817], [2.2, 14.481, 11.83], [2.011, 2.017, 11.918], [1.984, 6.288, 11.932], [2.186, 10.501, 11.837], [-2.033, 10.3, 11.938], [6.317, 6.325, 11.961], [4.168, 12.488, 11.551], [-4.151, 8.247, 11.747], [8.329, 8.333, 11.785], [-0.074, 4.167, 11.744], [-0.02, 8.3, 11.785], [0.077, 12.49, 11.811], [4.146, 4.151, 11.986], [4.171, 8.398, 11.796], [-2.061, 4.16, 9.732], [-2.077, 8.327, 9.793], [-6.244, 8.325, 9.801], [2.091, 4.162, 9.87], [2.079, 8.318, 9.819], [2.055, 12.481, 9.75], [-2.086, 12.483, 9.896], [6.242, 8.317, 9.81], [4.16, 10.378, 9.746], [-4.161, 6.26, 9.733], [-0.005, 14.562, 9.815], [0.004, 2.078, 9.798], [0.005, 6.244, 9.792], [-0.004, 10.402, 9.823], [-4.16, 10.412, 9.871], [4.161, 6.235, 9.89], [-2.077, 2.076, 9.808], [-2.077, 6.245, 9.803], [-6.246, 6.245, 9.809], [2.085, 2.086, 9.844], [2.086, 6.238, 9.85], [2.075, 10.397, 9.813], [-2.084, 10.409, 9.853], [6.235, 6.236, 9.861], [-2.08, 2.08, 7.746], [-2.08, 6.241, 7.746], [-6.241, 6.241, 7.746], [2.08, 2.08, 7.746], [2.08, 6.241, 7.746], [2.08, 10.401, 7.746], [-2.08, 10.401, 7.746], [6.24, 6.241, 7.746], [-4.16, 4.16, 7.746], [-4.16, 8.321, 7.746], [0.0, 0.0, 7.746], [0.0, 4.16, 7.746], [0.0, 8.321, 7.746], [0.0, 12.481, 7.746], [4.16, 4.16, 7.746], [4.16, 8.321, 7.746], [-2.08, 4.16, 5.813], [-2.08, 8.321, 5.813], [-6.241, 8.321, 5.813], [2.08, 4.16, 5.813], [2.08, 8.321, 5.813], [2.08, 12.481, 5.813], [-2.08, 12.481, 5.813], [6.24, 8.321, 5.813], [4.16, 10.401, 5.815], [-4.16, 6.241, 5.815], [-0.0, 14.561, 5.815], [-0.0, 2.08, 5.815], [-0.0, 6.241, 5.815], [-0.0, 10.401, 5.815], [-4.16, 10.401, 5.815], [4.16, 6.241, 5.815], [-2.08, 2.08, 5.5], [-2.08, 6.241, 5.5], [-6.24, 6.241, 5.5], [2.08, 2.08, 5.5], [2.08, 6.241, 5.5], [2.08, 10.401, 5.5], [-2.08, 10.401, 5.5], [6.241, 6.241, 5.5], [6.983, 15.338, 14.682], [9.617, 12.394, 14.604], [4.032, 17.941, 14.608], [4.056, 12.4, 14.572], [6.913, 9.399, 14.656], [1.031, 15.205, 14.648], [9.44, 17.846, 14.642], [12.365, 15.12, 14.601], [6.73, 20.707, 14.598], [6.785, 17.955, 17.502], [9.602, 15.151, 17.499], [12.33, 12.369, 17.526], [4.022, 15.144, 17.468], [6.802, 12.379, 17.467], [9.582, 9.606, 17.492], [1.261, 12.378, 17.484], [4.027, 9.624, 17.477], [6.768, 6.802, 17.504], [6.798, 15.153, 20.272], [9.571, 12.379, 20.272], [4.024, 17.926, 20.272], [4.024, 12.379, 20.272], [6.798, 9.605, 20.272], [1.25, 15.153, 20.272], [9.571, 17.926, 20.272], [12.345, 15.153, 20.272], [6.798, 20.7, 20.272], [6.798, 17.926, 23.046], [9.571, 15.153, 23.046], [12.345, 12.379, 23.046], [4.024, 15.153, 23.046], [6.798, 12.379, 23.046], [9.571, 9.605, 23.046], [1.25, 12.379, 23.046], [4.024, 9.605, 23.046], [6.798, 6.832, 23.046]]}, "work_of_adhesion_is_capped": "The calculated work to part is larger than the metal's own work of cohesion, so the work of adhesion is the latter. The work to part is the interface's, and a margin of under about 0.1 J/m² doesn't settle which would break first.", "run_times": ["search of a film's placings with PET-MAD (116 atoms): 53 s on 16 vCPUs (Intel Xeon).", "r²SCAN+rVV10 relaxation of a slab, 5 runs (36 to 116 atoms): 19 to 152 s each on 16 vCPUs (AMD EPYC)."]}